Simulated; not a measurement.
{"formula": "SnSe5", "space_group": "C2/m", "property": "orbital make-up of the electronic states", "method": {"name": "r²SCAN+rVV10, with Löwdin's projections of the states", "program": "our DFT code", "known_error": "In our tests on 61 crystals, our DFT code and VASP agreed within 0.05 eV on a centre and 1 point on a share nine times in ten, but another choice of orbitals often changes a share by 10 to 60% of itself, and typically moves a centre by 0.1 eV, or by 0.3 for an early metal's d and 0.7 for a metal's p."}, "notes": ["Our DFT code projects the states on free atoms' orbitals, made orthogonal by Löwdin's method, and our own script averages over energy, so counts and shares are approximate.", "A shell's centre is the mean energy of the middle 80% of its filled states, over all its element's atoms, and its marks are the means around their 10% and 90% points. Its count includes its share of the bonds, so a formally empty shell has one too.", "Energies are from the valence-band top, and states are counted down to −17 eV. A shell may have gaps between its marks, so its centre is a mean and needn't be a level. Weight in a distant band can pull a mark far out, and the centre too.", "The shares of the highest filled and the lowest empty state are means over any states that are degenerate with them. Those within 0.3 eV can differ, since a flatter band nearby can outweigh that state.", "The rest of the states lies in shells that aren't named, such as most elements' outer s, or in no orbital, as between the atoms.", "These states are calculated without spin–orbit coupling, which would split Se 4p and Sn 5p."], "caution": "The crystal's structure or ground state is in some doubt; see the notes after the results.", "structure": {"cell": {"a": 12.601, "b": 3.793, "c": 6.462, "beta": 100.25}, "sites": [["Sn", "2a", 0, 0, 0], ["Se", "2d", 0, 0.5, 0.5], ["Se", "4i", 0.127, 0, 0.3845], ["Se", "4i", 0.372, 0, 0.1244]], "relaxed_in": "r²SCAN+rVV10", "starting_structure": "a calculated one from the Open Quantum Materials Database"}, "values": {"filled_shells": {"Sn 5s": {"electrons_per_atom": 1.3, "centre_eV": -7.72, "lower_mark_eV": -13.3, "upper_mark_eV": -5.7}, "Sn 5p": {"electrons_per_atom": 2.1, "centre_eV": null, "lower_mark_eV": null, "upper_mark_eV": -1.9}, "Se 4p": {"electrons_per_atom": 4.2, "centre_eV": -2.72, "lower_mark_eV": -6.3, "upper_mark_eV": -0.6}}, "shares_within_0.3_eV_of_the_valence_band_top_percent": {"Se 4p": 89, "the rest": 10}, "shares_within_0.3_eV_of_the_conduction_band_bottom_percent": {"Se 4p": 61, "Sn 5s": 31, "Sn 5p": 1, "the rest": 7}, "shares_of_the_highest_filled_state_percent": {"Se 4p": 89, "the rest": 11}, "shares_of_the_lowest_empty_state_percent": {"Se 4p": 60, "Sn 5s": 33, "the rest": 7}}, "ground_state": {"method": "r²SCAN+rVV10", "program": "our DFT code", "energy_above_hull_meV_per_atom": 102, "magnetic_order": "none"}, "notes_on_the_results": {"notes": ["Part of Sn 5p lies far down, among the s bands, which pull its lower mark down to −13.3 eV, and can pull its centre too, which comes out at −5.39 eV, so neither is given as a value.", "The remaining notes are on the crystal's structure and ground state.", "The crystal's relaxation began in space group P-1 with 6 atoms in the primitive cell, and ended within 0.03 Å of the higher symmetry of space group C2/m.", "In r²SCAN+rVV10, a gap as narrow as this crystal's is often half the real one, or less."]}, "run_times": {"this_property": ["Our DFT code, r²SCAN+rVV10 single point with density of states (6 atoms, 200 k-points, 1,215-point k-mesh for the density of states): 20 s on 16 vCPUs (AMD EPYC)."]}}